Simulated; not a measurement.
{"formula": "Ca2MgWO6", "space_group": "P2_1/c", "property": "point defect", "of": {"defect": "Li on Ca's site"}, "method": {"name": "r²SCAN supercell at one k-point, searched from several starting structures in PBEsol, corrected for its size, and set against HSE06's band edges", "program": "VASP 6.6.1, with our DFT code for the band edges and the permittivity, and pydefect 0.10.1 for the correction", "known_error": "Twenty-four acceptors' levels were 0.26 eV from measured ones on average, and mostly too deep, and localised holes were up to 0.8 eV too deep; formation energies were 0.5 eV off for Schottky and Frenkel pairs, nearly all in halides, and a like calculation of neutral oxygen vacancies was 0.8 eV off."}, "notes": ["Charges from +1 to −1 were calculated, in a supercell of 80 atoms whose images lie 10.8 Å apart. There, at one mean-value k-point, away from Γ, VASP relaxed ten defect structures with PBEsol, and then, with r²SCAN, the best at each charge that the defect held. A relaxation stops, often at its first step in the second functional, once it is predicted to gain under 4 meV more in the first or 8 meV in the second, and that gain is counted. One that runs out of steps may have up to 50 meV left. The size correction (after Kumagai and Oba) uses a static permittivity of 18 to 21 by axis.", "This Li has no valence electron left to give once the defect's charge is −1, so at +1 the further holes are on the host's atoms. Only the nearest neighbours are listed, so longer bonds may be left out. In such a compound of W, HSE06's gap may be too wide as well as too narrow, and the levels' depths err with it. The edges' error also passes into the formation energies of charged states, and of those with a shallow or localised carrier.", "The remaining notes are on the crystal's structure and ground state.", "In a wide-gap oxide of Ti, V, Nb, Ta, Mo or W, the gap in r²SCAN is typically 0 to 15% below the measured edge of absorption, by our tests."], "caution": "Some of these results are doubtful; see the notes after them.", "structure": {"cell": {"a": 5.402, "b": 5.556, "c": 9.396, "beta": 124.95}, "sites": [["Ca", "4e", 0.2362, 0.0509, 0.7478], ["Mg", "2a", 0, 0, 0], ["W", "2d", 0.5, 0, 0.5], ["O", "4e", 0.17, 0.1953, 0.4563], ["O", "4e", 0.2589, 0.7162, 0.4509], ["O", "4e", 0.3483, 0.0276, 0.2595]], "relaxed_in": "r²SCAN", "starting_structure": "a measured one from the Crystallography Open Database"}, "values": {"host_band_gap_eV": 4.85, "stable_charges": [1, 0, -1], "transition_levels": [{"charges": "+1/0", "above_valence_band_eV": null, "below_conduction_band_eV": null}, {"charges": "0/-1", "above_valence_band_eV": 1.28, "below_conduction_band_eV": 3.57, "kind": "hole localised at the defect"}], "formation_energy_with_fermi_level_at_valence_band_top_eV": {"+1": 1.38, "0": 1.91, "-1": 3.19}, "formation_energy_with_fermi_level_in_mid_gap_eV": 0.77, "growth_for_these_energies": {"favours_the_defect": "most", "chemical_potentials_from_elements_at_0_K_eV": {"Li": -2.85, "Ca": -5.83}, "in_equilibrium_with": ["O₂ gas at 1000 K and 1 bar", "solid MgO from the Materials Project", "solid CaWO₄ from the Materials Project", "solid Li₄WO₅ (structure by analogy)"]}, "unpaired_electrons": {"+1": 0, "0": 1, "-1": 0}, "capture_of_a_carrier": {"charge_before": 0, "captures": "electron", "zero_phonon_line_eV": 3.57, "relaxation_energy_eV": 1.42, "mean_phonon_energy_meV": 51, "huang_rhys_factor": 27.8, "classical_barrier_to_nonradiative_capture_eV": 0.81, "emission_peak_if_radiative_eV": 2.15, "emission_width_at_300_K_eV": 0.73}}, "ground_state": {"method": "r²SCAN", "program": "our DFT code", "energy_above_hull_meV_per_atom": 0, "magnetic_order": "none"}, "notes_on_the_results": {"notes": ["Aligned by the mean electrostatic potential, HSE06's valence-band top lies 0.74 eV below r²SCAN's, and its conduction-band bottom 0.39 eV above r²SCAN's, whose gap is 3.72 eV with the supercell's settings. These values leave out spin–orbit coupling, which narrows the ground state's gap by 0.08 eV. Unless it is said below, a deep level stays put while those edges move, so its depth changes by that edge's shift.", "The level (+1/0) isn't settled, since if the localised hole comes out too deep, it comes out too near the valence band. The crossing (+1/−1) doesn't depend on that, and lies 0.91 eV above the valence-band top. At the level (0/−1) the hole is localised on a single O (one with 1 Ca, 1 Mg and 1 W neighbours). Its energy is taken from the orbital that it empties, in the distorted cell with that orbital filled, since r²SCAN would spread it out, and moves with the valence-band top from r²SCAN to HSE06.", "At a charge of −1, it has 3 O at 2.04 to 2.07 Å, where Ca had 8 O at 2.33 to 2.73 Å (of which 5 O are now 3.02 to 3.24 Å away), and lies 0.7 Å off the site. At a charge of +1, it has 6 O at 2.02 to 2.87 Å, where Ca had 8 O at 2.33 to 2.73 Å (of which 2 O are now 2.90 to 3.03 Å away), and lies 0.5 Å off the site, and one O atom has moved 1.3 Å off its site, and two O have formed a bond of 1.50 Å. At a charge of 0 the defect has the localised hole. 70% of its orbital is on one O, with 18% on another O nearby. The first O's bond to W, of 1.87 Å, lengthens by 0.20 Å, its bond to Mg, of 2.03 Å, lengthens by 0.02 Å, and its bond to Ca, of 2.34 Å, lengthens by 0.05 Å.", "At a charge of 0 the defect can capture an electron from the conduction-band bottom, which frees 3.57 eV. The atoms then move, by 3.4 amu^½ Å in mass-weighted distance, and give 1.42 eV to phonons, so the emission peaks at 2.15 eV. Of that relaxation, 0.36 eV is the correction for the cell's size, mostly for the ions' polarisation beyond it. The motion and its forces are only those within the cell. By the forces that set off that motion, the phonons' mean energy is 51 meV, and so the Huang–Rhys factor is 28. That makes the band 0.63 eV wide at half its height in the cold, and 0.73 eV at 300 K. The two states' parabolas cross 0.81 eV up, which is the classical barrier to capture without light. Any error in HSE06's gap passes into these energies. Stiff modes rule the phonons' mean energy, so the Huang–Rhys factor is a lower bound. The electron is taken from its band's edge, though by this method it first traps itself in this crystal, by 0.54 eV, which would lower the zero-phonon line by as much. In our tests in GaN, this method's emission peaks were 0.15 to 0.9 eV too low.", "By this method a hole also traps itself in the perfect crystal, by 0.85 eV, so no more than the rest of its depth binds it to the defect.", "These numbers aren't settled, and are only for information. Counted from the valence-band top, the runs put the level (+1/0) at 0.53 eV.", "O₂ is taken as no richer than at 1000 K and 1 bar, and all else is at 0 K. With the Fermi level less than 1.66 eV below the conduction-band bottom its energy is below zero, so it would form until it had pushed the Fermi level back."]}, "run_times": {"this_property": ["Our DFT code, r²SCAN single point (20 atoms, 36 k-points): 10 s on 4 vCPUs (AMD EPYC).", "Our DFT code, HSE06 single point with band energies (20 atoms, 24 k-points, bands at 4 k-points): 66 s on 16 vCPUs (AMD EPYC).", "Our DFT code, r²SCAN single point with band energies (20 atoms, 90 k-points, bands at 4 k-points): 12 s on 4 vCPUs (AMD EPYC).", "Our DFT code, r²SCAN DFPT Γ-point phonons, permittivity and Born charges with their ground state (20 atoms, 36 k-points, further k-points of its own for the field's response): 56 s on 16 vCPUs (AMD EPYC).", "pydefect, finite-size charge corrections, 20 runs: 2 to 7 s each on 4 vCPUs, summing to 63 s.", "Its runs, timed or not, include those on the perfect crystal, and any on an element, but not those behind its hull of competing phases."]}}